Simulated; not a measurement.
{"formula": "ScMg3Pd6", "space_group": "P2_1/m", "property": "electric field gradients and quadrupole couplings", "method": {"name": "r²SCAN", "program": "our DFT code", "known_error": "In our tests on 74 crystals, 83 quadrupole couplings of various elements lay typically 10% from the measured ones, and within 25% four times in five, though small ones can be far off."}, "notes": ["The gradients are for atoms at rest. Vzz is the tensor's principal value of largest size. A coupling is the size of eQVzz/h, for the isotope's tabulated quadrupole moment Q (Stone, IAEA, INDC(NDS)-0833, 2021). A site's number counts its element's sites in the structure's order."], "caution": "Some of these results are doubtful; see the notes after them.", "values": {"sites": {"Sc": {"Vzz_1e21_V_per_m2": -0.92, "asymmetry": 0.71, "Vzz_axis": "at 42° to its shortest bond (to Pd)", "isotope": "45Sc", "quadrupole_coupling_size_MHz": 4.87, "highest_NQR_line_MHz": 0.987}, "Mg1": {"Vzz_1e21_V_per_m2": -0.42, "asymmetry": 0.76, "isotope": "25Mg", "quadrupole_coupling_size_MHz": 2.01, "highest_NQR_line_MHz": 0.553}, "Mg2": {"Vzz_1e21_V_per_m2": -0.44, "asymmetry": 0.69, "isotope": "25Mg", "quadrupole_coupling_size_MHz": 2.13, "highest_NQR_line_MHz": 0.594}, "Mg3": {"Vzz_1e21_V_per_m2": -0.55, "asymmetry": 0.46, "isotope": "25Mg", "quadrupole_coupling_size_MHz": 2.65, "highest_NQR_line_MHz": 0.767}, "Pd1": {"Vzz_1e21_V_per_m2": -8.06, "asymmetry": 0.88, "isotope": "105Pd", "quadrupole_coupling_size_MHz": 129, "highest_NQR_line_MHz": 34.7}, "Pd2": {"Vzz_1e21_V_per_m2": -6.58, "asymmetry": 0.83, "isotope": "105Pd", "quadrupole_coupling_size_MHz": 105, "highest_NQR_line_MHz": 28.6}, "Pd3": {"Vzz_1e21_V_per_m2": 6.59, "asymmetry": 0.59, "isotope": "105Pd", "quadrupole_coupling_size_MHz": 105, "highest_NQR_line_MHz": 29.8}, "Pd4": {"Vzz_1e21_V_per_m2": -7.08, "asymmetry": 0.87, "isotope": "105Pd", "quadrupole_coupling_size_MHz": 113, "highest_NQR_line_MHz": 30.5}, "Pd5": {"Vzz_1e21_V_per_m2": -7.82, "asymmetry": 0.46, "isotope": "105Pd", "quadrupole_coupling_size_MHz": 125, "highest_NQR_line_MHz": 36.1}, "Pd6": {"Vzz_1e21_V_per_m2": 5.96, "asymmetry": 0.79, "isotope": "105Pd", "quadrupole_coupling_size_MHz": 95.2, "highest_NQR_line_MHz": 26.0}}}, "structure": {"cell": {"a": 8.309, "b": 4.173, "c": 9.181, "beta": 97.31}, "sites": [["Sc", "2e", 0.0616, 0.25, 0.3775], ["Mg", "2e", 0.2463, 0.25, 0.0216], ["Mg", "2e", 0.4488, 0.25, 0.6028], ["Mg", "2e", 0.6531, 0.25, 0.1916], ["Pd", "2e", 0.1549, 0.25, 0.7054], ["Pd", "2e", 0.3689, 0.25, 0.3079], ["Pd", "2e", 0.5424, 0.25, 0.8983], ["Pd", "2e", 0.7462, 0.25, 0.4908], ["Pd", "2e", 0.8474, 0.25, 0.7913], ["Pd", "2e", 0.9402, 0.25, 0.0918]], "relaxed_in": "r²SCAN", "starting_structure": "a calculated one from the Alexandria database"}, "ground_state": {"method": "r²SCAN", "program": "our DFT code", "energy_above_hull_meV_per_atom": 40, "magnetic_order": "none"}, "notes_on_the_results": {"notes": ["The gradient at Pd1, Pd2, Pd3, Pd4, Pd5 and Pd6 is what is left of large parts that cancel. In our repeats of gradients over 0.3 × 10²¹ V/m² that passed our other checks, our DFT code's and VASP's sizes differed by over a quarter at 3 of 36 sites of Pd and 12 of 55 of Pt.", "At Mg1, Mg2, Mg3, Pd1, Pd2, Pd3, Pd4, Pd5 and Pd6, a coarser mesh of k-points may change the gradient by up to a quarter, or by 0.04 × 10²¹ V/m² where it is small.", "Where the asymmetry is near 1, Vzz's sign and axis say little."]}, "run_times": {"this_property": ["Our DFT code, r²SCAN single point with electric field gradients, 2 runs (20 atoms): 24 s (300 k-points) and 73 s (576 k-points) on 16 vCPUs (Intel Xeon)."]}}